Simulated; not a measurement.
{"formula": "La5Sn2NTe", "space_group": "P4/mmm", "property": "magnetic ground state among collinear orders", "method": {"name": "r²SCAN+rVV10", "program": "dft", "known_error": "On metals with no moment on V to Ni or in an f shell in our tests, it told rightly whether a magnet has a net moment or is an antiferromagnet in 4 of 7, gave moments to 7 of 18 that have no magnetic order, and made weak magnets' moments several times too large. Its competing phases and elements may have used any of our builds. Put on one zero, their energies agreed within 0.13 meV per atom in nine of ten, but about one magnetic run in fifty ended in another state."}, "notes": ["The values with spin–orbit coupling rest on a further run, with no atom moved and the spins started along c. All the others leave it out.", "The polarisation is averaged over about 0.1 eV."], "caution": "Some of these results are doubtful; see the notes after them.", "structure": {"cell": {"a": 4.871, "c": 11.864}, "sites": [["La", "1a", 0, 0, 0], ["La", "2e", 0, 0.5, 0.5], ["La", "2h", 0.5, 0.5, 0.2636], ["Sn", "2g", 0, 0, 0.2875], ["N", "1d", 0.5, 0.5, 0.5], ["Te", "1c", 0.5, 0.5, 0]], "relaxed_in": "r²SCAN+rVV10", "starting_structure": "a calculated one from the Alexandria database"}, "values": {"magnetic_order": "ferromagnetic", "kind_of_order_is_decided_in_this_method": false, "net_moment_μB_per_formula_unit": 0.35, "magnetisation_T": 0.015, "spin_polarisation_at_fermi_level_percent": 10, "with_spin_orbit": {"net_spin_moment_μB_per_formula_unit": 0.95}, "without_it_on_the_same_k_points": {"net_spin_moment_μB_per_formula_unit": 0.95}, "list_of_orders": [{"order": "parallel spins", "energy_meV_per_magnetic_atom": -3.4}, {"order": "no moments", "energy_meV_per_magnetic_atom": 0}]}, "ground_state": {"method": "r²SCAN+rVV10", "program": "dft", "energy_above_hull_meV_per_atom": 75}, "notes_on_the_results": {"notes": ["By their coarse meshes of k-points, the list's energies can be several meV off.", "The magnetic order is undecided, since the lowest states are too close to rank with confidence. One of them has no moments, and the values are for another. The pairs that N or Te bridges at over 140° are La–N–La at 4.87 Å (180°) and 5.61 Å (180°); and La–Te–La at 6.25 Å (180°) and 6.89 Å (180°). The moment lies between the atoms. DFT often gives a metal weak moments that the real one lacks, so this one's may not be real.", "No state is clearly lower than this one, of those found from five collinear starts. The list's distances and energies, per La, are from rougher runs with fewer k-points, on the structure relaxed from parallel spins. With the full k-points, and relaxed only where that promised a gain, the best other state lies 0.5 meV per La higher. Most of the moment lies outside the spheres of the atoms that count as magnetic, so these energies aren't couplings between those atoms' spins. One rougher run, whose opposed spins are slight within the atomic spheres, ended 2.7 meV per La above parallel spins, and isn't counted among the other states.", "Its states at the Fermi level have no value with spin–orbit coupling, since the ground state and the further runs with it and without it don't all have the same net moment, which may or may not be the coupling's doing."]}}